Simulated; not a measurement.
{"formula": "MgNb2O6", "space_group": "Pbcn", "property": "point defect", "of": {"defect": "interstitial Mg"}, "method": {"name": "r²SCAN supercell at one k-point, searched from several starting structures in PBEsol, corrected for its size, and set against HSE06's band edges, with the energies of the states that are stable or nearly so from a larger supercell of 288 atoms", "program": "VASP 6.6.1, with our DFT code for the band edges and the permittivity, and pydefect 0.10.1 for the correction", "known_error": "This sort of defect wasn't checked systematically, but donors' levels deeper than 0.1 eV were 0.4 eV from measured ones on average, and anion vacancies' 0.6 eV; formation energies were 0.5 eV off for Schottky and Frenkel pairs, nearly all in halides, and a like calculation of neutral oxygen vacancies was 0.8 eV off; those tests had no larger supercell."}, "notes": ["Charges from +2 to −2 were calculated, in a supercell of 144 atoms whose images lie 11.4 Å apart. There, at one mean-value k-point, away from Γ, VASP relaxed 38 defect structures with PBEsol, and then, with r²SCAN, the best at each charge that the defect held. A relaxation stops, often at its first step in the second functional, once it is predicted to gain under 4 meV more in the first or 8 meV in the second, and that gain is counted. One that runs out of steps may have up to 50 meV left. The size correction (after Kumagai and Oba) uses a static permittivity of 14 to 32 by axis.", "The remaining notes are on the crystal's structure and ground state.", "In a wide-gap oxide of Ti, V, Nb, Ta, Mo or W, the gap in r²SCAN is typically 0 to 15% below the measured edge of absorption, by our tests."], "caution": "Some of these results are doubtful; see the notes after them.", "structure": {"cell": {"a": 14.218, "b": 5.716, "c": 5.028}, "sites": [["Mg", "4c", 0, 0.1655, 0.25], ["Nb", "8d", 0.1597, 0.3161, 0.748], ["O", "8d", 0.0793, 0.1154, 0.5904], ["O", "8d", 0.0958, 0.3948, 0.0714], ["O", "8d", 0.2444, 0.375, 0.4202]], "relaxed_in": "r²SCAN", "starting_structure": "a measured one from the Crystallography Open Database"}, "values": {"host_band_gap_eV": 5.2, "stable_charges": null, "transition_levels": [{"charges": "+2/+1", "above_valence_band_eV": 4.17, "below_conduction_band_eV": 1.03}, {"charges": "+1/0", "above_valence_band_eV": null, "below_conduction_band_eV": null}], "formation_energy_with_fermi_level_at_valence_band_top_eV": {"+2": -6.07, "+1": -1.91, "0": null}, "formation_energy_with_fermi_level_in_mid_gap_eV": -0.87, "growth_for_these_energies": {"favours_the_defect": "most", "chemical_potentials_from_elements_at_0_K_eV": {"Mg": -2.19}, "in_equilibrium_with": ["solid Mg₄Nb₂O₉ from the Materials Project", "solid MgNb₂O₄ from our own calculations"]}, "opposite_growth": {"chemical_potentials_from_elements_at_0_K_eV": {"Mg": -5.61}, "in_equilibrium_with": ["O₂ gas at 1000 K and 1 bar", "solid Nb₂O₅ from the Materials Project"], "adds_to_formation_energy_eV": 3.42}, "unpaired_electrons": {"+2": 0, "+1": 1, "0": 0}, "capture_of_a_carrier": {"charge_before": 1, "captures": "hole", "zero_phonon_line_eV": 4.17, "relaxation_energy_eV": 1.01, "mean_phonon_energy_meV": null, "huang_rhys_factor": null, "classical_barrier_to_nonradiative_capture_eV": null, "emission_peak_if_radiative_eV": 3.16, "emission_width_at_300_K_eV": 0.67}}, "ground_state": {"method": "r²SCAN", "program": "our DFT code", "energy_above_hull_meV_per_atom": 0, "magnetic_order": "none"}, "notes_on_the_results": {"notes": ["Aligned by the mean electrostatic potential, HSE06's valence-band top lies 0.74 eV below r²SCAN's, and its conduction-band bottom 0.42 eV above r²SCAN's, whose gap is 4.05 eV with the supercell's settings. Unless it is said below, a deep level stays put while those edges move, so its depth changes by that edge's shift.", "With r²SCAN, VASP also relaxed the states that are stable or nearly so in a larger supercell, of 288 atoms whose images lie 15.2 Å apart, and corrected them likewise. That changed their energies by +0.15 eV at +2, +0.02 eV at +1, +0.08 eV at 0, +0.03 eV at −1 and +0.08 eV at −2. The results include those changes, while the structures, the relaxation that follows a capture and any other state's energy are the first cell's. Counting from the valence-band top, the first cell alone gave (+2/+1) at 4.29 eV; (+1/0) at 4.55 eV; (0/−1) at 4.61 eV; (−1/−2) at 4.97 eV. Not all of that is settled. A still larger cell might move (+2/+1) and the formation energy by up to as much again, either way.", "At a charge of −1 and −2 the electron has a wide orbital made of the band's own states, so that electron's energy is counted from the conduction-band bottom, and moves with it from r²SCAN to HSE06. It isn't clear whether one of its orbitals shifts with a band edge from r²SCAN to HSE06, which leaves its donor level, its acceptor level and its level (−1/−2) unsettled.", "At a charge of +2, it has 6 O at 1.96 to 2.04 Å. At a charge of +1, with one unpaired electron and 63% of the atoms' spin on one Nb, it has 6 O at 1.95 to 2.02 Å. At a charge of −1, with one unpaired electron and 52% of the atoms' spin on one Nb, it has 6 O at 1.96 to 2.04 Å. At a charge of −2, it has 6 O at 1.97 to 2.04 Å.", "From its element at 0 K, whatever else that would form, it costs 2.19 eV less.", "At a charge of +1 the defect can capture a hole from the valence-band top, which frees 4.17 eV. The atoms then rearrange, by 24.8 amu^½ Å in mass-weighted distance, and give 1.01 eV to phonons, so the emission peaks at 3.16 eV. Of that relaxation, 0.39 eV is the correction for the cell's size, mostly for the ions' polarisation beyond it. The motion and its forces are only those within the cell. An atom moves by 1.5 Å or more, so that distance is too long if a like site lies nearer. By the forces that set off that motion, the phonons' mean energy is 71 meV, and so the Huang–Rhys factor is 14. That makes the band 0.63 eV wide at half its height in the cold, and 0.67 eV at 300 K. The two states' parabolas cross 2.5 eV up, which is the classical barrier to capture without light. Any error in HSE06's gap passes into these energies. One pair of parabolas doesn't describe so long a move, so the phonons' energy, the Huang–Rhys factor and the barrier can't be trusted. The hole is taken from its band's edge, though by this method it first traps itself in this crystal, by 0.61 eV, which would lower the zero-phonon line by as much. In our tests in GaN, this method's emission peaks were 0.15 to 0.9 eV too low.", "At a charge of −1 or −2 the defect has more electrons than its kind usually holds. The extra electrons may be trapped on the host's atoms beside it, and no run shows whether they would be lower if trapped far away.", "At a charge of −1, but for the move of the conduction-band bottom to HSE06's, electrons are bound hardly more deeply than in the perfect crystal, if at all, and may lie on the host. So that charge isn't counted. At a charge of −2, but for the move of the conduction-band bottom to HSE06's, electrons are bound hardly more deeply than in the perfect crystal, if at all, and may lie on the host. So that charge isn't counted. The charge 0 may be stable, since it gives way only to a state with a further electron in a wide orbital, which so small a cell favours. So its energy and levels aren't settled. Whether a charge more negative than 0 is stable isn't known, since that turns on an energy that this method can't give.", "These numbers aren't settled, and are only for information. The charges that came out stable are +2, +1, −1 and −2. With the Fermi level at the valence-band top, the formation energy came out at 2.69 eV at a charge of 0, 7.26 eV at −1 and 12.28 eV at −2. Counted from the valence-band top, the runs put the level (+1/−1) at 4.58 eV and the level (−1/−2) at 5.02 eV.", "O₂ is taken as no richer than at 1000 K and 1 bar, and all else is at 0 K. With the Fermi level less than 3.04 eV above the valence-band top its energy is below zero, so it would form until it had pushed the Fermi level back.", "Its structure at a charge of 0 isn't described here, and may differ by bonds that are broken or made. Only its likeliest places were calculated, so a lower one may have been missed. Only the nearest neighbours are listed, so longer bonds may be left out. In such a compound of Nb, HSE06's gap may be too wide as well as too narrow, and the levels' depths err with it. The edges' error also passes into the formation energies of charged states, and of those with a shallow or localised carrier."]}, "run_times": {"this_property": ["Our DFT code, r²SCAN single point (36 atoms, 24 k-points): 10 s on 4 vCPUs (AMD EPYC 9R45).", "Our DFT code, HSE06 single point with band energies (36 atoms, 18 k-points, bands at 6 k-points): 3.7 min on 16 vCPUs (AMD EPYC).", "Our DFT code, r²SCAN single point with band energies (36 atoms, 50 k-points, bands at 4 k-points): 7 s on 16 vCPUs (AMD EPYC).", "Our DFT code, r²SCAN DFPT Γ-point phonons, permittivity and Born charges with their ground state (36 atoms, 24 k-points, further k-points of its own for the field's response): 1.8 min on 16 vCPUs (Intel Xeon).", "pydefect, finite-size charge corrections, 37 runs: 2 to 4 s each on 4 vCPUs, summing to 1.8 min.", "Its runs, timed or not, include those on the perfect crystal, and any on an element, but not those behind its hull of competing phases."]}}